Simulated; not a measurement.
{"formula": "ZrSe2", "space_group": "P-3m1", "property": "point defect", "of": {"defect": "interstitial Se"}, "method": {"name": "HSE06 supercell at one k-point, with the atoms held where r²SCAN+rVV10 left them after a search in PBEsol, and corrected for its size", "program": "VASP 6.6.1, with our DFT code for the band gap and the permittivities, and pydefect 0.10.1 for the correction", "known_error": "This sort of defect wasn't checked systematically, but donors' levels deeper than 0.1 eV were 0.3 eV from measured ones on average, and anion vacancies' 0.5 eV."}, "notes": ["Charges from 0 to −2 were calculated, in a supercell of 54 atoms whose images lie 11.4 Å apart. There, at one mean-value k-point, away from Γ, VASP relaxed eleven defect structures with PBEsol, and then, with r²SCAN+rVV10, the best at each charge that the defect held. A relaxation stops, often at its first step in the second functional, once it is predicted to gain under 4 meV more in the first or 8 meV in the second, and that gain is counted. One that runs out of steps may have up to 50 meV left. The size correction (after Kumagai and Oba) uses a static permittivity of 7 to 58 by axis.", "VASP then ran HSE06 on one of the defect's structures and on the perfect cell, with the atoms held. Those are the states that were stable in r²SCAN or might become so, and the hybrid hasn't tested any other charge. The valence-band top is the perfect cell's highest level, moved by r²SCAN's step from its k-point to the true top, and the gap of 1.0 eV is HSE06's by our DFT code.", "Only the nearest neighbours are listed, so longer bonds may be left out."], "caution": "The crystal's structure or ground state is in some doubt; see the notes after the results.", "structure": {"cell": {"a": 3.788, "c": 6.183}, "sites": [["Zr", "1a", 0, 0, 0], ["Se", "2d", "1/3", "2/3", 0.2537]], "relaxed_in": "r²SCAN+rVV10", "starting_structure": "a calculated one from the Materials Project"}, "values": {"host_band_gap_eV": 0.96, "stable_charges": [0], "further_charges_may_be_stable": true, "transition_levels": []}, "ground_state": {"method": "r²SCAN+rVV10", "program": "our DFT code", "energy_above_hull_meV_per_atom": 0, "magnetic_order": "none"}, "notes_on_the_results": {"notes": ["The defect is neutral at every Fermi level, with no level found in the gap. No positive state was found to be stable in the gap. No negative state was found to be stable in the gap.", "Counting from the valence-band top, the study from r²SCAN+rVV10's energies, in the same gap, has no level in the gap.", "At a charge of 0, it has 2 Se at 2.40 to 2.77 Å and 2 Zr at 2.62 to 2.74 Å, and one Se atom has moved 1.2 Å away from it.", "No run was made at a positive charge, since the search stops where PBEsol shows no level of the defect's own for more holes, so such a state isn't ruled out.", "The remaining notes are on the crystal's structure and ground state.", "At its size, the gap in r²SCAN+rVV10 is typically 20 to 40% too narrow, by our tests, and can be under half the real one."]}, "run_times": {"this_property": ["Our DFT code, r²SCAN single point, 2 runs (3 atoms): 5 s (144 k-points) and 7 s (576 k-points) on 4 vCPUs (Intel Xeon).", "Our DFT code, r²SCAN single point with band energies, 4 runs (3 atoms): from 4 s (320 k-points, bands at 12 k-points) to 9 s (320 k-points, bands at 33 k-points) on 4 vCPUs, summing to 25 s.", "Our DFT code, HSE06 single point with band energies (3 atoms, 240 k-points, bands at 3 k-points): 26 s on 16 vCPUs (AMD EPYC).", "Our DFT code, r²SCAN DFPT Γ-point phonons, permittivity and Born charges with their ground state (3 atoms, 320 k-points, 1,352-point k-mesh for the density and further k-points of its own for the field's response): 45 s on 4 vCPUs (AMD EPYC).", "pydefect, finite-size charge corrections, 6 runs: 2 to 3 s each on 4 vCPUs, summing to 17 s.", "Its runs, timed or not, include those on the perfect crystal, and the semilocal search for the defect's structures."]}}